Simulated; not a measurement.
{"film": "amorphous In–Ga–Zn oxide (In:Ga:Zn = 3:1:2)", "defect": "one added H", "method": "Plane-wave PAW DFT in VASP 6.6.1, with the potentials In_d, Ga_d_GW, Zn, O and H, at 450 eV, in a periodic amorphous cell of about 72 metal atoms, made self-consistent at the one k-point (¼, ¼, ¼). Each run begins with a rough one in PBEsol, which in a charged cell gives a BRMIX warning, as it starts from neutral atoms. Every run is a single point at a structure that r²SCAN relaxed in our DFT code, in a cell that a learned potential had quenched. A defect's structure is a minimum from a search about one site. It needn't be the lowest there, nor its charge the stable one. The cell has one defect for about 100 O, and a uniform background cancels any charge. Its O are matched to the perfect film's by the least movement, which also names any vacant site, and a distance from the defect is from the nearest of that site and its H. r²SCAN and LAK are meta-GGAs, and HSE06 is a screened hybrid. A quadrupole coupling, as NMR sees it, is C_Q = eQV_zz/h, where V_zz is the largest principal value in size of the electric field gradient at the nucleus, with the atoms at rest and no spin. η is that tensor's asymmetry, from 0 to 1, and near 1 the sign of C_Q means little. Q is 2.85783 for ²H, −25.58 for ¹⁷O, 772 for ¹¹⁵In, 107 for ⁷¹Ga and 122 for ⁶⁷Zn, in mb (Pyykkö, Mol. Phys. 116, 1328, 2018), the last good to 8%. The cores are frozen, so their polarisation is left out. The atoms described are any H, any hydroxyl's O, the nearest metal to any H on metal and, where electrons are trapped, the nearby metal or pair of metals whose spheres gain most s electrons in r²SCAN. Beside an H, those must also match the metals that hold the electrons in our DFT code. If that leaves no O or no metal, the most changed one is added, which is that within 4 Å whose 1s level the defect moves most, up or down. In, Ga and Zn count as bonded to O within 2.65, 2.35 and 2.5 Å, and to H within 2.45, 2.2 and 2.25, and H to O within 1.3.", "film's_making": "The film is modelled by 7 cubic, periodic and stoichiometric cells of 168 atoms, with no surface and no hydrogen of their own. A learned potential cooled each from a melt, at 10 K/ps from 1,900 to 700 K, at no pressure. 1 more of this film's cells was dropped for beginning to crystallise. r²SCAN relaxed the cells to zero pressure, though a cube keeps a shear stress of about 1 GPa, and aged them: it put a vacancy (neutral, and +2) or a proton at each O, or a hydride beside each metal atom, relaxed, undid that and relaxed again, and kept any form that was over 0.04 eV lower with no O–O or metal–metal bond. A wider search can still find lower ones. A sputtered or ALD film isn't made so, and its structure may differ.", "known_errors": "Against PySCF's r²SCAN with all electrons in 11 small molecules, the gradients at In, Ga and Zn were on average 10 to 12% too small with the usual potentials, and 2 to 4% with semicore ones, which free the next s and p shells. With either they were about 4% too small at O, and 3% too large at H. In four cells of amorphous InGaZnO₄, semicore potentials raised In's by 10%, Ga's by 9% and Zn's by 4%. No value here is corrected for that. In five defects' cells with the usual potentials, a cutoff of 600 eV or four k-points moved an element's in r²SCAN by under 1% on average. No larger cell was tried, and no second code has repeated a film.", "lab_check": "Against seven measured couplings of Zn, Ga and O in crystalline oxides and hydroxides, r²SCAN's median miss was 20%, which misses our bar of 15%, LAK's 20% and HSE06's 18%. r²SCAN's were 20 to 26% too small at three Ga, 43% at the one Zn, and up to 17% too large at three O. With semicore potentials, which we tried afterwards, its median miss was 18%. We found none at In or H, or in a film.", "series": "Quadrupole couplings: added H atoms in amorphous In–Ga–Zn oxide (In:Ga:Zn = 3:1:2)", "cell": {"name": "cell 7, site 147", "atoms_with_no_defect": "In36 Ga12 Zn24 O96", "side_Å": 12.89, "film's_density_g/cm³": 6.19}, "charge": "−1", "hydrogen_is": "H on metal", "atoms_within_4_Å_of_the_defect_or_described_below,_by_their_numbers_in_this_cell,_xyz_in_Å": "H 168: 0.00 0.00 0.00; In 26: -0.82 -1.15 1.26; In 23: -1.48 0.86 -0.94; Zn 52: 1.88 -1.30 -0.19; O 105: 2.07 0.33 -1.31; O 149: -0.32 0.63 2.40; O 111: -0.77 -0.92 -2.31; O 154: 0.32 -2.59 0.17; O 147: -2.58 -0.78 -0.22; O 114: -0.80 2.59 0.20; Zn 60: 1.14 2.37 -0.87; O 78: -0.13 1.84 -2.35; O 158: 2.68 -0.62 1.57; In 4: 0.91 0.06 -3.06; Zn 65: -0.38 -2.82 -1.68; O 141: 2.09 2.57 0.82; In 28: 0.43 2.95 1.97; O 97: 0.39 -2.09 2.90; In 34: 1.29 -0.24 3.45; O 136: -3.19 1.02 1.96; O 115: -2.37 -2.31 2.09; Zn 57: 3.43 1.35 1.43", "about_this_form": ["This form came from a search for H on metal, which usually isn't the lowest at this charge: in r²SCAN a hydroxyl beside a metal–metal bond is often lower."], "nuclei": [{"nucleus": "²H of atom 168", "is": "an H on metal", "neighbours_(and_how_many_O_each_metal_has)": "In at 1.90 Å (5 O), In at 1.95 Å (5 O); nearest O at 2.47 and 2.50 Å", "C_Q_MHz": {"r²SCAN": -0.035, "LAK": -0.036, "HSE06": -0.036}, "η": {"r²SCAN": 0.92, "LAK": 0.92, "HSE06": 0.9}}, {"nucleus": "¹⁷O of atom 147", "is": "the most changed O within 4 Å", "neighbours_(and_how_many_O_each_metal_has)": "Ga at 1.89 Å (4 O), In at 2.10 Å (5 O), In at 2.18 Å (6 O), In at 2.33 Å (5 O)", "from_the_defect_Å": 2.7, "in_the_perfect_film": "Ga at 1.95 Å (4 O), In at 2.08 Å (5 O), In at 2.19 Å (5 O), In at 2.27 Å (6 O)", "moved_from_there_Å": 0.16, "in_the_perfect_film_in_r²SCAN": {"C_Q_MHz": 3.29, "η": 0.88}, "C_Q_MHz": {"r²SCAN": 2.78, "LAK": 2.56, "HSE06": 2.93}, "η": {"r²SCAN": 0.8, "LAK": 0.89, "HSE06": 0.76}}, {"nucleus": "¹¹⁵In of atom 26", "is": "the nearest metal to an H on metal", "neighbours": "O at 2.10, 2.14, 2.17, 2.25 and 2.33 Å; H at 1.90 Å; nearest metal In at 3.05 Å", "from_the_defect_Å": 1.9, "in_the_perfect_film": "O at 2.08, 2.08, 2.09, 2.19 and 2.22 Å; nearest metal In at 3.11 Å", "moved_from_there_Å": 0.2, "in_the_perfect_film_in_r²SCAN": {"C_Q_MHz": 117, "η": 0.66}, "C_Q_MHz": {"r²SCAN": -178, "LAK": -180, "HSE06": -185}, "η": {"r²SCAN": 0.85, "LAK": 0.86, "HSE06": 0.86}}], "other_atoms_within_4_Å": {"columns": "the atom (and its neighbours), its distance from the defect in Å, C_Q in MHz in the perfect film in r²SCAN, the same here in r²SCAN, LAK and HSE06, and η here in r²SCAN", "rows": ["In 23 (5 O and 1 H, was 5 O) 1.95 -215 231 231 242 0.57", "Zn 52 (4 O) 2.29 18.1 17.2 17.6 17.5 0.68", "O 105 (InGaZn2) 2.47 1.82 2.25 2.13 2.38 0.61", "O 149 (In3Zn, was In2Zn) 2.50 -3.18 3.24 3.04 3.38 0.29", "O 111 (In2Zn2) 2.61 -1.52 2.85 2.72 2.91 0.44", "O 154 (In2Zn2) 2.61 1.58 -1.96 -1.81 -2.08 0.75", "O 114 (In3Zn) 2.72 4.17 3.78 3.45 3.98 0.63", "Zn 60 (5 O) 2.77 25.5 27.3 28.0 27.6 0.82", "O 78 (In3Zn) 2.99 -1.59 -1.63 -1.53 -1.74 0.43", "O 158 (InGaZn2) 3.17 2.10 -2.17 -2.10 -2.29 0.97", "In 4 (5 O) 3.19 -172 -140 -138 -147 0.54", "Zn 65 (4 O) 3.31 14.6 10.9 10.9 11.1 0.72", "O 141 (InZn2) 3.41 3.07 3.25 2.99 3.46 0.55", "In 28 (6 O, was 5 O) 3.57 -381 -358 -356 -378 0.69", "O 97 (In4) 3.60 -2.05 -2.19 -1.96 -2.35 0.57", "In 34 (6 O) 3.69 303 337 336 353 0.31", "O 136 (InGaZn) 3.88 4.52 4.27 3.94 4.49 0.38", "O 115 (In4) 3.91 4.45 4.41 4.09 4.67 0.28", "Zn 57 (4 O) 3.95 -27.7 -27.4 -27.9 -28.3 0.24"]}, "run_times": ["r²SCAN ground state, with core levels and field gradients, in VASP, 2 runs (168 to 169 atoms): 721 to 902 s each on 16 vCPUs (AMD EPYC, Intel Xeon).", "LAK ground state, with core levels and field gradients, in VASP (169 atoms): 689 s on 16 vCPUs (AMD EPYC).", "HSE06 ground state, with core levels and field gradients, in VASP (169 atoms): 3,216 s on 16 vCPUs (AMD EPYC)."]}